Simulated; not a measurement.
{"formula": "Sr(NH2)2", "space_group": "P2_1/c", "property": "Bader charges", "method": {"name": "r²SCAN, with Bader's analysis of the density", "program": "our DFT code", "known_error": "In our tests on over 100 crystals, our DFT code's and VASP's mean charges of an element differed by 0.01 e in the median, and by about 0.3 e at most, in perchlorates, where our DFT code's match a calculation with all the electrons."}, "notes": ["A Bader charge is not an oxidation state: in a salt it's usually smaller, and in an alloy it also counts how the atoms share the space.", "Our own script averages the atoms' charges, and gives any maximum of the density on a bond between two like atoms of a non-metal or metalloid to those atoms.", "The remaining notes are on the crystal's structure and ground state.", "The gap in r²SCAN is typically 20 to 30% too narrow, by our tests."], "structure": {"cell": {"a": 6.734, "b": 7.682, "c": 6.644, "beta": 109.59}, "sites": [["Sr", "4e", 0.2498, 0.1218, 0.0013], ["N", "4e", 0.0077, 0.646, 0.2798], ["N", "4e", 0.4738, 0.1137, 0.7482], ["H", "4e", 0.0417, 0.5998, 0.1508], ["H", "4e", 0.1232, 0.737, 0.342], ["H", "4e", 0.3971, 0.6771, 0.7642], ["H", "4e", 0.4324, 0.0309, 0.6201]], "relaxed_in": "r²SCAN", "starting_structure": "a calculated one from the Materials Project"}, "values": {"mean_charges_e": {"Sr": 1.59, "N": -1.39, "H": 0.29}, "mean_basin_volumes_Å3": {"Sr": 18.3, "N": 20.0, "H": 5.6}}, "ground_state": {"method": "r²SCAN", "program": "our DFT code", "energy_above_hull_meV_per_atom": 0, "magnetic_order": "none"}, "run_times": {"this_property": ["Our DFT code, r²SCAN single point with Bader charges (28 atoms, 120 k-points): 11 s on 16 vCPUs (AMD EPYC)."]}}